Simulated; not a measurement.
{"formula": "Ca2Hf7O16", "space_group": "R-3", "property": "point defect", "of": {"defect": "Cl on O's site", "site": ["O", "18f", 0.0076, 0.2882, 0.9596]}, "method": {"name": "HSE06 supercell at one k-point, with the atoms held where r²SCAN left them after a search in PBEsol, and corrected for its size", "program": "VASP 6.6.1, with our DFT code for the band gap and the permittivities, and pydefect 0.10.1 for the correction"}, "notes": ["VASP then ran HSE06 on four of the defect's structures and on the perfect cell, with the atoms held. Those are the states that were stable in r²SCAN or might become so, and the hybrid hasn't tested any other charge. The valence-band top is the perfect cell's highest level, moved by r²SCAN's step from its k-point to the true top, and the gap of 6.0 eV is HSE06's by our DFT code. These values leave out spin–orbit coupling, which hardly changes the ground state's gap.", "Only the nearest neighbours are listed, so longer bonds may be left out.", "The remaining notes are on the crystal's structure and ground state.", "The gap in r²SCAN is typically 20 to 30% too narrow, by our tests."], "caution": "Some of these results are doubtful; see the notes after them.", "structure": {"cell": {"a": 6.327, "c": 26.355}, "sites": [["Ca", "6c", 0, 0, 0.3333], ["Hf", "3a", 0, 0, 0], ["Hf", "18f", 0.0016, 0.3725, 0.8859], ["O", "6c", 0, 0, 0.238], ["O", "6c", 0, 0, 0.4263], ["O", "18f", 0.0076, 0.2882, 0.9596], ["O", "18f", 0.0135, 0.2876, 0.1361]], "relaxed_in": "r²SCAN", "starting_structure": "a calculated one from the Materials Project"}, "values": {"host_band_gap_eV": 5.98, "stable_charges": [1, -1], "transition_levels": [{"charges": "+1/-1", "above_valence_band_eV": 4.53, "below_conduction_band_eV": 1.45}]}, "ground_state": {"method": "r²SCAN", "program": "our DFT code", "energy_above_hull_meV_per_atom": 3, "magnetic_order": "none"}, "notes_on_the_results": {"notes": ["Charges from +1 to −1 were calculated, in a supercell of 75 atoms whose images lie 9.5 Å apart. There, at one mean-value k-point, away from Γ, VASP relaxed 13 defect structures with PBEsol, and then, with r²SCAN, the best at each charge that the defect held. A relaxation stops, often at its first step in the second functional, once it is predicted to gain under 4 meV more in the first or 8 meV in the second, and that gain is counted. One that runs out of steps may have up to 50 meV left. The size correction (after Kumagai and Oba) uses a static permittivity of 18.3 to 18.9 by axis. Of three sites it is on the one that is lowest at a charge of +1, by 1.60 and 2.45 eV in PBEsol. Its other charges were started only there, and on another site its levels may differ. Of the four sites that O has, only three were calculated.", "As the Fermi level rises through the gap, the defect's charge goes from +1 to −1. (+1/−1) lies 4.53 eV above the valence-band top and 1.45 eV below the conduction-band bottom. It takes more than one electron at once (negative U), and there the charge 0 lies 0.13 eV higher.", "Counting from the valence-band top, the study from r²SCAN's energies, in the same gap, has (+1/0) at 4.43 eV; (0/−1) at 4.49 eV. That study's energy at a charge of 0 isn't plain r²SCAN's, whose self-interaction tends to spread a carrier. The trapped electron's energy is taken from its orbital, as calculated in the same structure without that carrier. Not all of that study's levels are settled.", "At a charge of +1, it has 2 Hf at 2.45 to 2.49 Å, 2 Ca at 2.65 Å and 4 O at 2.75 to 2.83 Å, where O had 2 Hf at 2.02 to 2.09 Å, 2 Ca at 2.49 to 2.55 Å and 4 O at 2.67 to 2.79 Å. At a charge of −1, it has 2 Hf at 2.46 to 2.51 Å, 2 Ca at 2.61 to 2.77 Å and 4 O at 2.69 to 2.87 Å, where O had 2 Hf at 2.02 to 2.09 Å, 2 Ca at 2.49 to 2.55 Å and 4 O at 2.67 to 2.79 Å.", "With self-interaction taken out, the study in r²SCAN traps an electron 1.55 eV from the conduction-band bottom, at a charge of 0. Methods can differ by half an eV or more on such a carrier, even on one structure.", "HSE06 often makes so wide a gap too narrow, by a few tenths of an eV or, in the widest, by over 2 eV, so levels may lie further from one edge or both than is given, and one just inside the true gap may be missed."], "on_the_method": {"known_error": "Twenty donors' levels were 0.13 eV from measured ones on average, but the eight deeper than 0.1 eV were 0.3 off and the worst 1.2."}}, "run_times": {"this_property": ["Our DFT code, r²SCAN single point (25 atoms, 32 k-points): 12 s on 4 vCPUs (Intel Xeon 6975P-C).", "Our DFT code, HSE06 single point with band energies (25 atoms, 25 k-points, bands at 2 k-points): 86 s on 16 vCPUs (AMD EPYC).", "Our DFT code, r²SCAN single point with band energies (25 atoms, 81 k-points, bands at 4 k-points): 24 s on 4 vCPUs (Intel Xeon 6975P-C).", "Our DFT code, r²SCAN DFPT Γ-point phonons, permittivity and Born charges with their ground state (25 atoms, 32 k-points, further k-points of its own for the field's response): 3.0 min on 4 vCPUs (AMD EPYC 9R45).", "pydefect, finite-size charge corrections, 18 runs: 2 to 3 s each on 4 vCPUs, summing to 44 s.", "Its runs, timed or not, include those on the perfect crystal, and the semilocal search for the defect's structures."]}}